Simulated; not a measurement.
{"formula": "NaV3(PO4)3", "space_group": "Ima2", "property": "a calculation that gave no result", "of": {"calculation": "magnetocrystalline anisotropy", "settings": {"functional": "r2SCAN", "self-consistent": false}}, "method": {"name": "magnetocrystalline anisotropy, for the crystal as relaxed in r²SCAN+U (U = 1 eV on V)", "program": "dft"}, "notes": ["The remaining notes are on the crystal's structure and ground state.", "In our tests on oxides, the gap in r²SCAN with a U missed measured ones by 0.5 eV on average, and was about as often too wide as too narrow.", "r²SCAN+U can choose the wrong magnetic order, or give one to a crystal that really has none.", "With a U, an order of the d orbitals can distort a crystal far more than it really does."], "structure": {"cell": {"a": 13.248, "b": 6.438, "c": 10.543}, "sites": [["Na", "4b", 0.25, 0.1025, 0], ["V", "4a", 0, 0, 0.4838], ["V", "8c", 0.1336, 0.7455, 0.7314], ["P", "4b", 0.25, 0.5814, 0.9818], ["P", "8c", 0.0726, 0.2473, 0.7342], ["O", "4b", 0.25, 0.7227, 0.8604], ["O", "4b", 0.25, 0.736, 0.0957], ["O", "8c", 0.0048, 0.7097, 0.8443], ["O", "8c", 0.0081, 0.707, 0.1251], ["O", "8c", 0.1353, 0.0586, 0.7644], ["O", "8c", 0.135, 0.0649, 0.1973], ["O", "8c", 0.1553, 0.0512, 0.4834]], "relaxed_in": "r²SCAN+U (U = 1 eV on V)", "starting_structure": "a measured one from the Crystallography Open Database"}, "ground_state": {"method": "r²SCAN+U", "program": "dft", "energy_above_hull_meV_per_atom": 0, "magnetic_order": "antiferromagnetic"}, "notes_on_the_results": {"notes": ["The anisotropy is not settled, since the spins' response to spin–orbit coupling comes out unstable. An unstable response may be the method's fault, or the calculated collinear order may be no minimum.", "The remaining notes are on the crystal's structure and ground state.", "The crystal's relaxation began in space group Imma with 38 atoms in the primitive cell, and didn't keep that symmetry.", "Against the structure on which the magnetic orders were first compared, the lowest one's relaxation shifts atoms by up to 0.18 Å."]}, "run_times": {"this_calculation": ["r²SCAN single point with force-theorem magnetic anisotropy, stopped by an error, 2 runs (38 atoms, 108 k-points, spin-polarised): 7.1 to 7.2 min each on 16 vCPUs (AMD EPYC).", "r²SCAN single point with force-theorem magnetic anisotropy, stopped by an error (38 atoms, 108 k-points, spin-polarised): 6.9 min on 32 vCPUs (AMD EPYC).", "Together these used 7.5 vCPU-hours."]}}